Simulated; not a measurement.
{"material": "amorphous SiO₂/largely crystalline HfO₂ with an oxide layer of 75% Pa and 25% B", "family": "dipole layers between amorphous silica and largely crystalline hafnia", "design": {"dopant": "B", "codopant": "Pa", "share": 75}, "added_cations_1e14_per_cm2": {"B": 1.81, "Pa": 5.44}, "method": "Learned potentials made this structure. NEP89 quenched the two films, and PET-MAD relaxed them, and then, with every mass set to 25 u, melted the middle of the stack at 5000 K, held it at 3200 K for 4.5 ps, cooled it to 1400 K in 9 ps and then to 100 K, and relaxed it. r²SCAN at 500 eV (PAW, Γ point, dipole correction) then relaxed it for up to 12 steps, towards 0.12 eV/Å. Atoms tagged 0 stayed where the potentials put them, and those tagged 2 moved as one body. The undoped stacks' and crystalline oxides' values were calculated beforehand in the DFT code, with the same PAW files. A threshold shift is the vacuum step of a blank, which is the same stack with a layer of HfO₂, less this stack's.", "check_against_measurements": "This method missed its check: for six elements, differences between mean shifts were 0.32 V off, where 0.25 was allowed and predicting no change gives 0.44. That supports a large change's direction, and not its size. The other quantities are unchecked. No measured shift was compared for B. No measured shift was compared for Pa.", "limits": "There is no silicon channel, gate metal or fixed charge, and the layer was put at the interface by hand. The potentials have no explicit long-range electrostatics. PET-MAD's energies favour large dipoles more than r²SCAN's do, so it probably exaggerates differences between layers. The slab's free faces can set its gap. The melt's height is fixed by an assumed volume for each oxide, which the added thickness mostly repeats.", "note": "This is one small glass. Its step scatters from glass to glass by 0.6 to 1.2 V, depending on the layer, so only the mean of many is a prediction. A state's shares are as the DFT code divides it among the atoms, and another division would give other shares.", "zero_of_the_shifts": "The blank only adds HfO₂ to HfO₂, which should shift nothing, yet its vacuum step lies 0.26 ± 0.05 V from that of the stack with no layer, for an unknown cause. So the zero of these shifts is unsure by about that much, and those from the blank were mostly more negative than the measured ones. This layer's mean shift is negative from the blank and positive from the stack with no layer, so the calculation doesn't show which way it moves a threshold.", "threshold_shift_of_all_cells_V": {"mean": -0.244, "standard_error": 0.064, "cells": 126, "mean_from_the_stack_with_no_layer": 0.022}, "r2SCAN": {"vacuum_step_hafnia_less_silica_eV": -2.022, "slab_gap_eV": 2.29, "highest_filled_state_shares": {"O": 0.91, "Si": 0.01, "Hf": 0.03, "Pa": 0.04, "B": 0.0}, "lowest_empty_state_shares": {"O": 0.12, "Si": 0.0, "Hf": 0.01, "Pa": 0.87, "B": 0.0}, "threshold_shift_V": 0.414, "largest_force_left_eV_per_angstrom": 0.235, "dopants": {"B": {"effective_coordination_number": 3.08, "oxygen_bond_angstrom": 1.403, "share_of_its_oxygens_on_Si": 0.2, "share_of_its_oxygens_on_Hf": 0.2}, "Pa": {"effective_coordination_number": 5.96, "oxygen_bond_angstrom": 2.214, "share_of_its_oxygens_on_Si": 0.21, "share_of_its_oxygens_on_Hf": 0.61}}, "Si_O_Si_bridges": 42, "oxygens_on_one_Si": 12, "O_O_bonds": 0}, "structure_from_the_learned_potentials": {"cell_angstrom": [10.5, 10.5, 29.0], "elements": "O O O Si O Si O Si O O O Si Si O Si O Si O O Si O O O Si Si O O O Si Si O Si O Si O Si O Si O Si O O Si O Si O O O O Si O O O O O O O O O O Si O Si O Si O O O O O Si O Hf Hf O Hf O O O O O O Hf O Hf Hf O Hf O Hf O O O O O Hf Hf Hf O O Hf O Hf O O O O Hf Hf O O O Hf O O O Hf O O Hf O O O Hf O O O O O O Hf O Hf O O O Hf O O Hf O O Hf O Pa O O O O O O O O B O O Pa Pa Pa Pa O O Pa O O O O B O O", "tags": "11101001101000111110100100000011100101010110010010110101001111001000111022211212212212111122111211121212112121212212112221222121211121221212122111111111111111111111111111", "positions_angstrom": [[2.973, 5.624, 9.763], [5.182, 4.046, 10.364], [4.564, 0.361, 9.613], [3.048, 6.274, 8.251], [5.942, 8.744, 9.75], [3.704, 4.766, 5.786], [3.866, 1.414, 7.296], [5.008, 9.718, 10.681], [9.051, 6.23, 13.587], [5.513, 8.206, 5.171], [7.305, 5.466, 11.761], [8.765, 9.824, 6.104], [5.03, 0.634, 8.113], [2.208, 0.648, 5.347], [2.164, 9.833, 11.488], [3.652, 9.106, 11.375], [5.658, 7.469, 8.778], [4.812, 9.014, 14.227], [8.457, 1.574, 9.652], [8.962, 6.721, 6.295], [10.158, 1.895, 13.695], [8.94, 5.704, 7.575], [10.147, 10.12, 5.259], [3.798, 3.577, 13.503], [7.987, 1.631, 8.09], [7.657, 6.452, 5.324], [0.04, 3.918, 8.732], [5.44, 9.821, 7.222], [5.764, 9.775, 5.614], [8.961, 4.293, 8.371], [5.903, 10.352, 11.879], [7.92, 9.216, 16.827], [0.647, 1.45, 8.543], [3.611, 1.467, 5.696], [2.461, 5.691, 5.183], [7.981, 6.794, 12.477], [8.666, 0.412, 7.294], [9.176, 1.609, 11.108], [1.766, 6.825, 7.43], [0.779, 10.351, 8.847], [6.324, 6.992, 7.368], [7.86, 4.342, 9.566], [3.505, 4.224, 10.455], [6.371, 1.542, 8.163], [6.106, 6.777, 5.763], [9.259, 0.063, 11.663], [8.414, 3.063, 7.441], [5.112, 5.533, 5.36], [1.956, 10.303, 9.938], [1.471, 6.856, 5.821], [8.808, 7.892, 11.518], [10.079, 9.429, 9.515], [4.819, 0.511, 5.019], [6.722, 7.424, 13.292], [8.879, 8.308, 6.7], [6.067, 6.281, 9.728], [3.632, 4.993, 7.406], [3.628, 3.132, 5.373], [0.839, 8.871, 11.764], [0.148, 2.314, 10.896], [9.837, 9.131, 11.133], [8.318, 7.802, 16.188], [1.202, 9.896, 5.766], [1.726, 8.403, 5.286], [6.594, 4.944, 10.388], [1.096, 9.805, 7.37], [4.09, 7.516, 8.449], [7.354, 10.024, 5.287], [8.399, 2.496, 12.216], [2.456, 3.128, 9.781], [0.884, 2.736, 9.51], [10.402, 6.494, 5.553], [4.108, 9.393, 23.547], [9.365, 9.388, 23.559], [5.255, 0.64, 23.981], [3.037, 9.556, 19.754], [6.891, 10.196, 16.059], [0.329, 2.388, 22.162], [1.828, 0.65, 20.392], [5.581, 5.892, 22.162], [5.251, 4.142, 23.976], [4.319, 5.757, 18.242], [4.104, 5.889, 23.546], [8.111, 2.388, 21.976], [5.505, 7.528, 18.473], [1.446, 0.64, 22.444], [9.536, 5.717, 18.06], [0.25, 0.836, 17.973], [9.486, 0.557, 19.826], [8.246, 5.898, 19.818], [0.332, 9.389, 22.164], [8.106, 5.891, 21.975], [4.269, 0.625, 15.802], [9.392, 4.134, 20.093], [6.909, 4.203, 20.346], [1.441, 7.638, 22.44], [5.587, 4.2, 18.766], [3.007, 2.36, 19.837], [4.185, 4.109, 20.187], [2.815, 0.644, 23.919], [1.385, 1.335, 14.291], [0.008, 7.634, 23.974], [3.001, 5.864, 19.846], [5.251, 7.64, 23.977], [4.277, 2.775, 17.944], [6.804, 2.481, 18.47], [8.069, 0.64, 23.937], [5.4, 6.647, 14.599], [4.106, 2.389, 23.549], [4.226, 0.74, 19.584], [2.854, 5.886, 21.957], [1.498, 9.628, 18.318], [1.442, 4.138, 22.442], [2.86, 9.4, 21.959], [7.025, 9.046, 18.235], [5.586, 9.392, 22.167], [8.299, 2.3, 19.849], [0.643, 4.193, 16.378], [2.812, 4.141, 23.915], [9.363, 2.385, 23.559], [0.326, 5.887, 22.159], [1.631, 4.152, 20.326], [8.066, 7.64, 23.932], [6.696, 4.14, 22.458], [0.008, 4.136, 23.976], [4.118, 7.689, 19.947], [2.859, 2.387, 21.958], [1.652, 5.552, 18.287], [2.812, 7.642, 23.909], [1.898, 9.795, 14.87], [8.2, 9.499, 19.906], [8.392, 3.362, 14.648], [9.36, 5.886, 23.558], [6.847, 5.857, 18.358], [8.065, 4.139, 23.932], [8.115, 9.397, 21.976], [0.301, 4.004, 18.631], [0.012, 0.637, 23.979], [1.596, 7.551, 20.14], [6.701, 0.641, 22.461], [6.402, 2.368, 15.87], [5.585, 2.39, 22.168], [6.696, 7.641, 22.459], [6.91, 7.608, 20.322], [0.469, 7.612, 18.17], [4.32, 9.348, 17.995], [0.342, 6.692, 15.857], [0.727, 1.14, 16.159], [2.224, 0.514, 12.579], [4.495, 4.799, 14.321], [9.307, 9.774, 17.514], [6.991, 0.601, 20.336], [3.278, 4.157, 12.06], [8.841, 2.299, 13.551], [2.464, 3.148, 14.378], [6.872, 5.555, 15.442], [2.139, 5.405, 15.915], [5.48, 1.04, 17.522], [3.335, 8.971, 15.908], [8.86, 5.744, 15.63], [5.223, 7.53, 16.394], [1.577, 2.382, 18.44], [5.646, 0.412, 13.91], [4.761, 2.261, 13.361], [7.765, 1.331, 14.208], [9.485, 2.474, 18.143], [3.129, 6.841, 14.82], [7.459, 2.423, 15.057], [2.344, 7.499, 17.199], [9.404, 7.76, 19.647]]}, "structure_after_r2SCAN": {"cell_angstrom": [10.5, 10.5, 29.0], "elements": "O O O Si O Si O Si O O O Si Si O Si O Si O O Si O O O Si Si O O O Si Si O Si O Si O Si O Si O Si O O Si O Si O O O O Si O O O O O O O O O O Si O Si O Si O O O O O Si O Hf Hf O Hf O O O O O O Hf O Hf Hf O Hf O Hf O O O O O Hf Hf Hf O O Hf O Hf O O O O Hf Hf O O O Hf O O O Hf O O Hf O O O Hf O O O O O O Hf O Hf O O O Hf O O Hf O O Hf O Pa O O O O O O O O B O O Pa Pa Pa Pa O O Pa O O O O B O O", "tags": "11101001101000111110100100000011100101010110010010110101001111001000111022211212212212111122111211121212112121212212112221222121211121221212122111111111111111111111111111", "positions_angstrom": [[2.972, 5.613, 9.764], [5.176, 4.014, 10.332], [4.563, 0.366, 9.612], [3.048, 6.274, 8.251], [5.944, 8.734, 9.748], [3.704, 4.766, 5.786], [3.866, 1.414, 7.296], [4.999, 9.71, 10.659], [9.044, 6.216, 13.431], [5.513, 8.206, 5.171], [7.276, 5.458, 11.717], [8.765, 9.824, 6.104], [5.03, 0.634, 8.113], [2.208, 0.648, 5.347], [2.155, 9.876, 11.444], [3.628, 9.121, 11.338], [5.655, 7.465, 8.767], [4.716, 8.946, 14.014], [8.468, 1.566, 9.639], [8.962, 6.721, 6.295], [10.22, 2.033, 13.643], [8.94, 5.704, 7.575], [10.147, 10.12, 5.259], [3.862, 3.504, 13.418], [7.987, 1.631, 8.09], [7.657, 6.452, 5.324], [0.04, 3.918, 8.732], [5.44, 9.821, 7.222], [5.764, 9.775, 5.614], [8.961, 4.293, 8.371], [5.904, 10.331, 11.86], [7.92, 9.073, 16.57], [0.642, 1.471, 8.472], [3.611, 1.467, 5.696], [2.461, 5.691, 5.183], [7.977, 6.814, 12.335], [8.666, 0.412, 7.294], [9.222, 1.616, 11.058], [1.766, 6.825, 7.43], [0.779, 10.386, 8.815], [6.324, 6.992, 7.368], [7.857, 4.335, 9.557], [3.503, 4.187, 10.401], [6.371, 1.542, 8.163], [6.106, 6.777, 5.763], [9.294, 0.081, 11.652], [8.414, 3.063, 7.441], [5.112, 5.533, 5.36], [1.956, 10.359, 9.906], [1.471, 6.856, 5.821], [8.828, 7.903, 11.411], [10.079, 9.474, 9.482], [4.819, 0.511, 5.019], [6.728, 7.494, 13.114], [8.879, 8.308, 6.7], [6.034, 6.265, 9.715], [3.632, 4.993, 7.406], [3.628, 3.132, 5.373], [0.852, 8.884, 11.717], [0.198, 2.288, 10.846], [9.856, 9.152, 11.082], [8.645, 7.674, 16.251], [1.202, 9.896, 5.766], [1.726, 8.403, 5.286], [6.572, 4.92, 10.345], [1.096, 9.805, 7.37], [4.09, 7.516, 8.449], [7.354, 10.024, 5.287], [8.458, 2.558, 12.136], [2.479, 3.109, 9.691], [0.905, 2.734, 9.453], [10.402, 6.494, 5.553], [3.818, 9.345, 23.186], [9.075, 9.34, 23.198], [4.965, 0.592, 23.62], [2.746, 9.375, 19.454], [7.056, 9.823, 15.474], [0.039, 2.34, 21.802], [1.494, 0.604, 19.941], [5.29, 5.844, 21.801], [4.961, 4.095, 23.615], [4.01, 5.631, 17.807], [3.814, 5.842, 23.186], [7.821, 2.341, 21.615], [5.32, 7.458, 18.19], [1.156, 0.592, 22.084], [9.266, 5.589, 17.71], [0.181, 0.795, 17.926], [9.243, 0.561, 19.691], [8.014, 5.849, 19.478], [0.042, 9.342, 21.803], [7.816, 5.844, 21.615], [4.349, 0.417, 15.764], [9.154, 4.11, 19.788], [6.658, 4.147, 20.011], [1.151, 7.591, 22.08], [5.341, 4.127, 18.44], [2.798, 2.34, 19.518], [3.946, 4.101, 19.868], [2.525, 0.597, 23.559], [1.388, 1.352, 14.264], [-0.282, 7.587, 23.613], [2.735, 5.83, 19.501], [4.96, 7.593, 23.617], [4.113, 2.573, 17.77], [6.611, 2.476, 18.144], [7.779, 0.593, 23.577], [5.383, 6.651, 14.336], [3.815, 2.342, 23.188], [3.967, 0.64, 19.412], [2.564, 5.839, 21.597], [1.293, 9.492, 17.99], [1.152, 4.09, 22.081], [2.57, 9.353, 21.598], [6.819, 9.034, 17.853], [5.296, 9.345, 21.807], [8.082, 2.295, 19.525], [0.481, 4.151, 16.098], [2.521, 4.094, 23.554], [9.073, 2.338, 23.198], [0.036, 5.839, 21.798], [1.389, 4.108, 19.986], [7.776, 7.593, 23.572], [6.406, 4.093, 22.097], [-0.282, 4.089, 23.616], [3.912, 7.541, 19.647], [2.568, 2.34, 21.597], [1.331, 5.602, 18.009], [2.522, 7.594, 23.549], [1.799, 9.785, 14.716], [8.052, 9.445, 19.548], [8.32, 3.336, 14.639], [9.07, 5.838, 23.197], [6.568, 5.792, 18.076], [7.775, 4.092, 23.571], [7.825, 9.35, 21.616], [0.068, 3.978, 18.309], [-0.278, 0.59, 23.618], [1.395, 7.578, 19.819], [6.41, 0.594, 22.101], [6.404, 2.019, 15.683], [5.295, 2.343, 21.808], [6.405, 7.594, 22.098], [6.679, 7.595, 19.953], [0.186, 7.609, 17.711], [4.143, 9.281, 17.829], [0.348, 6.567, 15.571], [0.624, 1.023, 16.075], [2.167, 0.579, 12.516], [4.647, 4.752, 14.104], [9.132, 9.772, 17.469], [6.682, 0.505, 19.815], [3.247, 4.042, 12.002], [8.879, 2.281, 13.446], [2.55, 3.177, 14.402], [6.91, 5.713, 15.263], [2.118, 5.349, 15.767], [5.322, 0.8, 17.632], [3.268, 8.872, 15.61], [8.895, 5.504, 15.373], [5.109, 7.52, 16.152], [1.426, 2.437, 18.106], [5.777, 0.334, 13.884], [4.754, 2.142, 13.323], [7.908, 1.28, 14.046], [9.325, 2.387, 17.898], [3.107, 6.732, 14.606], [7.492, 2.268, 14.957], [2.195, 7.465, 16.893], [9.185, 7.659, 19.301]]}, "run_times": ["melt and quench of 2 cells with the learned potential PET-MAD, 64 runs (170 atoms): 2,174 to 5,826 s each on 4 vCPUs (AMD EPYC, Intel Xeon).", "r²SCAN relaxation, 128 runs (170 atoms): 224 to 2,794 s each on 16 vCPUs (AMD EPYC, Intel Xeon).", "HSE06 single point, 4 runs (170 atoms): 547 to 1,471 s each on 16 vCPUs (AMD EPYC, Intel Xeon)."]}